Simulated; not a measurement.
{"property": "adsorption energy", "adsorbate": "RuCp2", "adsorbate_name": "bis(cyclopentadienyl)ruthenium", "adsorbate_formula": "C10H10Ru", "surface": "bare Mo(110)", "series": ["Adsorption of compounds of Ru on bare Mo(110), changing the ligands", "Adsorption of the compounds MCp2 on bare Mo(110), changing the central atom M", "Adsorption of RuCp2 on the close-packed faces of bare metals, changing the metal", "Adsorption of RuCp2 on the metals, nitrides and oxides that meet in selective deposition, changing the surface"], "definition": "The energy of the slab with one adsorbate, less those of the relaxed clean slab and the free adsorbate, so that a negative one means binding. It has no zero-point, thermal or spin–orbit term.", "method": "Plane-wave PAW DFT, with a dipole correction and Gaussian smearing of 0.2 eV, extrapolated to none. r²SCAN+rVV10 relaxed the slabs at a cutoff of 570 eV with a Γ-centred 3×3 mesh. rev-vdW-DF2 and vdW-DF2 each relaxed the lowest structure and its references again, with no search of its own (so a looser form may be lower in it) and with the slab scaled to its own lattice, at 510 eV (570 for vdW-DF2). The free adsorbate is in a box, at Γ with 0.01 eV of smearing, relaxed from a conformer that the learned potential OrbMol chose. The DFT code's cutoffs are the middle of a smooth edge, and its single points have its search for lower electronic states. The slab's runs have no spin, and that with the adsorbate was tested for a magnetic state.", "slab": "The slab was cut from the bulk crystal, with 4 atomic layers. The lowest 2 are held at the bulk's places. Its cell has 64 Mo, and one adsorbate on one side, which is 0.89 per nm².", "search": "The learned potential PET-MAD with D3 and another learned potential proposed poses from 240 starts and 64 further moves. DFT took a few steps in 14 trials, and went on to relax 2. The search was for the whole molecule, and didn't look for its reactions, whose products may lie much lower. A further search with PET-MAD, from 80 more starts, let the molecule's ligands slip on its metal, and DFT's trials include its best whole poses. Starts were put in contact, so a barrier may lie between the gas and a structure here.", "known_errors": "Against 16 measured energies of NH₃ and small organic molecules on Cu, Ag, Au and Pt, r²SCAN+rVV10 failed our check. It missed them by 0.22 eV on average (31% of their mean), always binding too strongly, and changes between like cases by 0.22 eV (42%). The other methods' errors in the energies were 11% in rev-vdW-DF2, 34% in vdW-DF2 and 55% in RPBE (4 cases). None of those adsorbates had Ru. Against the RPA on its own structures, on Cu, Ru, Mo and TiN, r²SCAN+rVV10 bound molecules more strongly by 0.42 eV on average (44%, in 38 cases), and atoms and radicals by 0.45 eV (12%, in 17). rev-vdW-DF2 did so by 21% and 13%. In 70 random cases, two searches that were at least as thorough as this one differed by over 0.05 eV in five (by up to 1.2 eV, or about 50%), and in a sixth only one of them found a minimum with the molecule whole. So a lower structure is missed in a few per cent or more. In 25 cases, 1.3 to 2 times the area moved the energy by 0.02 eV on average (1%), and 0.19 at most. On ten metallic faces two more held layers moved CO's and O's energies by 0.06 eV on average (2%), and by 0.13 at most.", "notes": ["A ligand has slipped or loosened, so that 6 of the molecule's 10 Ru–C bonds are still near a normal length."], "doubts": ["Some of these results are doubtful; see the notes after them."], "adsorption_energy_eV": {"r²SCAN+rVV10": -3.93, "rev-vdW-DF2": -3.57, "vdW-DF2": null}, "why_null": {"vdW-DF2": "It didn't keep this form in that functional. It is split into C5H5Ru (bonded to the surface's Mo) and C5H5 (bonded to the surface's Mo). Within the adsorbate 5 Ru–C bonds opened."}, "agreement": "The 2 functionals agree on the sign. They span 0.36 eV, or 9% of r²SCAN+rVV10's value.", "in_r²SCAN+rVV10": {"geometry": {"about": "A bond here is a distance within 0.4 Å of the sum of two covalent radii, or 0.3 Å with H.", "binding": "Its Ru is bonded to 4 Mo of the surface; 2 of its C are each bonded to 1 Mo of the surface; 2 of its C are each bonded to 2 Mo of the surface; 1 of its C is bonded to 3 Mo of the surface. Within the adsorbate 4 Ru–C bonds opened.", "bonds_to_the_surface": {"adsorbate Ru (which had bonds to 10 C) to surface Mo": {"ang": [2.5, 2.57, 2.75, 3.0], "bond_index_ICOBI": [0.8, 0.67, 0.32, 0.22]}, "adsorbate C (which had bonds to 2 C, 1 H and 1 Ru) to surface Mo": {"ang": [2.14, 2.19, 2.28, 2.35, 2.36, 2.48, 2.54, 2.57, 2.66], "bond_index_ICOBI": [0.49, 0.38, 0.4, 0.3, 0.28, 0.21, 0.2, 0.22, 0.2]}}, "height_of_its_lowest_C_over_the_outermost_Mo_ang": 1.93, "its_most_changed_bonds_free_and_adsorbed_ang": {"Ru–C": [[2.177, 4.706], [2.178, 4.634], [2.177, 3.487], [2.178, 3.368]], "C–C": [[1.429, 1.546], [1.429, 1.524], [1.429, 1.516], [1.429, 1.468]], "C–H": [[1.079, 1.103], [1.079, 1.102], [1.079, 1.094], [1.079, 1.091]]}, "largest_move_in_the_slab_but_for_H_ang": {"Mo": 0.17}, "shortest_distance_to_its_periodic_images_ang": 2.98}, "parts_of_the_energy_eV": {"straining_the_slab": 0.37, "straining_the_adsorbate": 7.68, "between_its_periodic_images_without_the_slab": -0.03, "joining_the_two_in_those_shapes": -11.95}, "rVV10's_term_within_the_whole_eV": -1.08, "bader_charges_e": {"net_on_the_adsorbate's_atoms": -1.77, "at_its_closest_bonds_before_and_after": {"adsorbate Ru (which had bonds to 10 C)": [0.67, -0.05], "adsorbate C (which had bonds to 2 C, 1 H and 1 Ru)": [-0.11, -0.21], "surface Mo": [-0.07, 0.12]}}, "dipole_of_the_free_adsorbate_debye": 0.0, "work_function_clean_and_covered_eV": [4.74, 3.56], "d_band_centre_of_the_clean_site_from_the_fermi_level_eV": {"Mo": -0.22}, "other_relaxed_structures": [{"binding": "Its Ru is bonded to 4 Mo of the surface; 4 of its C are each bonded to 1 Mo of the surface; 2 of its C are each bonded to 3 Mo of the surface; 2 of its H are each bonded to 1 Mo of the surface. Within the adsorbate 6 Ru–C bonds opened.", "closest_bonds": ["adsorbate Ru (which had bonds to 10 C) to surface Mo, 2.43 Å", "adsorbate Ru (which had bonds to 10 C) to surface Mo, 2.43 Å"], "energy_from_the_same_zero_eV": -3.87}], "structure": {"about": "In Å, from the slab's nearest atom, with z along the outward normal.", "cell_ang": [[10.891, 0.0, 0.0], [-3.63, 10.268, 0.0], [0.0, 0.0, 28.0]], "adsorbate": ["Ru 4.42 -1.21 1.94", "C 4.38 -1.99 4.13", "C 5.15 -0.79 4.12", "C 6.27 -0.99 3.28", "C 6.18 -2.32 2.74", "C 5.01 -2.94 3.31", "H 3.46 -2.15 4.67", "H 4.92 0.13 4.65", "H 7.05 -0.28 3.07", "H 7.00 -2.86 2.23", "H 4.70 -3.96 3.13", "C 2.07 1.36 1.96", "C 2.39 -0.12 2.25", "C 1.08 -0.82 1.92", "C -0.01 0.13 2.14", "C 0.55 1.47 1.92", "H 2.63 2.06 2.57", "H 2.64 -0.23 3.31", "H 0.96 -1.85 2.30", "H -0.88 -0.05 2.76", "H 0.06 2.31 2.42"], "nearest_atoms_of_the_slab": ["Mo 0.00 0.00 0.00", "Mo 2.82 0.09 0.11", "Mo 1.86 2.54 0.02", "Mo 6.37 -2.51 0.05", "Mo 0.98 -2.53 0.00", "Mo 3.63 -2.61 0.02", "Mo 5.51 0.11 0.02", "Mo -0.87 2.61 -0.01", "Mo 9.07 -2.53 -0.09", "Mo 7.26 -5.10 -0.06", "Mo 8.19 0.07 -0.05", "Mo 4.61 2.62 -0.07", "Mo 4.57 -5.13 -0.05"]}}, "as_the_other_functionals_relaxed_it": {"rev-vdW-DF2": {"lattice_longer_by_percent": 0.1, "binding": "Its Ru is bonded to 4 Mo of the surface; 3 of its C are each bonded to 1 Mo of the surface; 2 of its C are each bonded to 2 Mo of the surface; 1 of its C is bonded to 3 Mo of the surface. Within the adsorbate 4 Ru–C bonds opened.", "bond_from_its_Ru_to_Mo_ang": 2.51}}, "orbital_levels_from_the_vacuum_eV": {"about": "An empty level within 1.2 eV of the vacuum is left out.", "r²SCAN+rVV10": {"free_adsorbate": {"highest_filled": -4.82}}}, "notes_on_the_results": {"doubts": ["It counts as whole, but has 4 Ru–C bonds stretched by over 18%, and so has gone part of the way to a reaction."]}, "runs_below": "They are those on the slab with its adsorbate, and any that ran out of memory. The references' had like inputs, and are left out with their warnings. The first steps were stopped after six on purpose, which the DFT code can call a failure.", "run_times": ["relaxations with a learned potential, and not DFT, 2 runs (85 atoms): 1 to 32 s each on one shared H100.", "anneals by molecular dynamics, and relaxations with a learned potential, and not DFT (85 atoms): 22 s on one shared H100.", "search for poses with the learned potential PET-MAD-S 1.6.0 and D3, 2 runs (85 atoms): 622 to 1,044 s each on 16 vCPUs (AMD EPYC, Intel Xeon).", "r²SCAN+rVV10 first steps from several poses in the DFT code, 4 runs (85 atoms): 763 to 2,782 s each on 8 vCPUs (AMD EPYC, Intel Xeon).", "r²SCAN+rVV10 relaxation, 2 runs (85 atoms): 545 to 1,009 s each on 8 vCPUs (AMD EPYC).", "r²SCAN+rVV10 single point (85 atoms): 1,662 s on 16 vCPUs (Intel Xeon).", "r²SCAN+rVV10 single point (85 atoms): 1,075 s on 8 vCPUs (Intel Xeon).", "run in the DFT code that needed more memory: 310 s on 8 vCPUs (AMD EPYC).", "rev-vdW-DF2 relaxation (85 atoms): 387 s on 8 vCPUs (Intel Xeon).", "rev-vdW-DF2 single point (85 atoms): 143 s on 8 vCPUs (Intel Xeon).", "vdW-DF2 relaxation (85 atoms): 2,637 s on 8 vCPUs (Intel Xeon).", "vdW-DF2 single point (85 atoms): 100 s on 16 vCPUs (AMD EPYC)."]}